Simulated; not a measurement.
{"material": "amorphous Ta₃₉Al₃₇Zr₂₄ oxide", "family": "amorphous high-κ oxides", "design": {"base": "Zr", "second": "Al", "second_percent": 37, "third": "Ta", "third_percent": 39, "fourth": null, "fourth_percent": 0, "nitrogen": 0}, "nominal_atomic_percent": {"Al": 12.29, "O": 66.78, "Ta": 12.96, "Zr": 7.97}, "method": "The learned potential PET-MAD-S 1.6 cooled 6 melts of about 101 atoms (starting temperature 3900 to 4400 K) at 87 to 98 K/ps, with its pressure corrected to DFT's, to 45% of their starting temperature, and then to 300 K in a few ps. r²SCAN+rVV10 then relaxed each glass's atoms and volume at 0 K. Springs kept the hot anions from pairing. So fast a quench leaves more disorder than a real glass has, and the composition may really crystallise or unmix. VASP then calculated the cells in r²SCAN+rVV10 at one k-point, without spin. A cell counts as relaxed if no force is over 0.15 eV/Å. A learned potential proposes how the ions follow a strain or a field, and directions in which it slides are pinned. That can leave one cell's modulus a fifth too high. The moduli are Voigt's averages, an upper bound. Neighbours are counted within 1.32 times the cation's usual distance to its three nearest anions, and their means are over the cations. The mean bond length averages each kind of bond's median. The formation energy is from the elements' crystals and molecules, whose runs had their own cutoff and k-meshes, with no correction. The electrons' responses are plain r²SCAN's. The spectrum is of independent electrons on a finer mesh, with the empty bands raised by HSE06's shift. Tauc's line is fitted where α is 30,000 to 200,000 per cm, and no gap is given where it ends well below the cells' lowest transitions. The index is at 633 nm, from ε∞ in a finite field, with that spectrum's dispersion.", "check_against_measurements": {"summary": "Against measurements on dense films and bulk glasses of oxides and oxynitrides, this method's mean error, and its root-mean-square error in a change, were: density 1% low and 5% (45 cases); Young's modulus 18% low and 21% (29 cases); index 1% high and 3% (34 cases); dielectric constant κ 3% low and 37% (76 cases); Tauc gap 13% low and 23% (31 cases, and 1 with no value). Over amorphous materials of all sorts, they were 1% high and 2% for 50 bond lengths, and 1% high and 13% for 53 coordination numbers. No formation energy or thermal conductivity was compared.", "properties": {"density": {"bar": "met", "least_change_taken_as_resolved": "12%"}, "Young's modulus": {"bar": "missed, with an error in a change of 21% (23% among films), against a bar of 11% and 64% for predicting no change", "least_change_taken_as_resolved": "26%"}, "refractive index": {"bar": "missed, with an error in a change of 4.1% among films, against a bar of 3.5% and 19% for predicting no change", "least_change_taken_as_resolved": "7%"}, "dielectric constant κ": {"bar": "missed, with an error in a change of 37% (45% among films), against a bar of 15% and 90% for predicting no change", "least_change_taken_as_resolved": "57%"}, "Tauc gap": {"bar": "missed, with an error in a change of 23%, against a bar of 9% and 39% for predicting no change", "least_change_taken_as_resolved": "26%"}, "mean bond length": {"bar": "missed, with an error in a change of 2.7% among films, against a bar of 2% and 22% for predicting no change", "least_change_taken_as_resolved": "4%"}, "mean coordination number": {"bar": "missed, with an error in a change of 13% (15% among films), against a bar of 10% and 69% for predicting no change", "least_change_taken_as_resolved": "17%"}}}, "density_g_per_cm3": {"mean": 5.936, "standard_error": 0.077, "cells": 6}, "youngs_modulus_gpa": {"mean": 117.997, "standard_error": 4.174, "cells": 6}, "refractive_index": {"mean": 1.981, "standard_error": 0.013, "cells": 4}, "static_dielectric_constant": {"mean": 14.41, "standard_error": 0.506, "cells": 4}, "tauc_gap_ev": {"mean": 4.874, "standard_error": 0.053, "cells": 4}, "mean_coordination": {"mean": 5.55, "standard_error": 0.049, "cells": 6}, "mean_bond_length_angstrom": {"mean": 1.973, "standard_error": 0.001, "cells": 6}, "formation_energy_ev_per_atom": {"mean": -3.22, "standard_error": 0.006, "cells": 6}, "reuss_lower_bound_on_youngs_modulus_gpa": 110.719, "neighbours": {"Al": {"O": {"number": 4.64, "median_distance_angstrom": 1.804}}, "O": {"Al": {"number": 0.857, "median_distance_angstrom": 1.804}, "Ta": {"number": 1.14, "median_distance_angstrom": 1.985}, "Zr": {"number": 0.764, "median_distance_angstrom": 2.145}}, "Ta": {"O": {"number": 5.861, "median_distance_angstrom": 1.985}}, "Zr": {"O": {"number": 6.458, "median_distance_angstrom": 2.145}}}, "spectrum": {"note": "Near and below the gap it includes the defect states that so fast a quench leaves.", "photon_energy_ev": [3.9, 4.4, 4.9, 5.4, 5.9, 6.4, 6.9, 7.4, 7.9], "epsilon_2": [0.0, 0.002, 0.072, 0.419, 1.4, 2.862, 4.016, 4.341, 4.331]}, "notes_on_the_results": {"remarks": ["HSE06's highest filled and lowest empty levels at Γ, which may be a defect's, lie 4.78, 4.44, 4.90, 4.52 eV apart in the cells. It puts the six levels on each side of the gap 1.10 eV further apart, on average, than r²SCAN does.", "Tauc's line is fitted to the cells' mean r²SCAN spectrum of independent electrons, raised by that much, where α is 30,000 to 200,000 cm⁻¹. α first reaches 10,000 cm⁻¹ at 5.00 eV and 100,000 cm⁻¹ at 5.70 eV.", "The cells' own indices are 2.002, 2.004, 1.969, 1.948, and those cells' mean density is 5.864 g/cm³."]}, "run_times": ["melt and quench on the learned potential PET-MAD-S 1.6 (with VASP's single points, to correct its pressure), 6 runs (96 to 103 atoms): 7,172 to 8,355 s each on 4 vCPUs (AMD EPYC).", "r²SCAN+rVV10 relaxation in VASP, 6 runs (96 to 103 atoms): 369 to 937 s each on 16 vCPUs (AMD EPYC).", "r²SCAN response to a field in VASP, 4 runs (96 to 103 atoms): 1,118 to 2,186 s each on 16 vCPUs (AMD EPYC, Intel Xeon).", "r²SCAN+rVV10 force constants in VASP, 4 runs (96 to 103 atoms): 511 to 728 s each on 16 vCPUs (AMD EPYC, Intel Xeon).", "r²SCAN+rVV10 elastic constants in VASP, 6 runs (96 to 103 atoms): 882 to 1,330 s each on 16 vCPUs (AMD EPYC).", "HSE06 levels in VASP, 4 runs (96 to 103 atoms): 130 to 225 s each on 16 vCPUs (AMD EPYC, Intel Xeon).", "r²SCAN optical spectrum in VASP, 4 runs (96 to 103 atoms): 420 to 864 s each on 16 vCPUs (AMD EPYC, Intel Xeon)."]}